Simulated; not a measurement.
{"material": "Ag(001) on BaSO₄(001) (baryte structure)", "family": "metal films on oxides and halides", "design": {"metal": "Ag(001)", "substrate": "BaSO4(001)"}, "interface": "Ag(001) on BaSO₄(001) (baryte structure)", "metal_structure": "fcc", "model": "A clean film on a clean face, at 0 K. It is strained to a common cell with at least six of its atoms to a layer, and never to a smaller one or a multiple of that, even where the two lattices match, so it usually meets the face at many different sites. The work of adhesion is the work to part them, or twice the metal's surface energy if that is less. The contact angle follows from it by the Young–Dupré equation.", "method": "r²SCAN+rVV10 with PAW at 450 eV, in the DFT code. The learned potential PET-MAD searched for the face's reconstruction and the film's placing, and DFT relaxed the lowest that it found, with the ceramic's lower half held and the film's outer layers rigid. There is no dipole correction. Each material's crystal and surface energy, and an insulator's band edges, were calculated once beforehand, and aren't among this design's timed runs.", "check_against_measurements": {"summary": "The work of adhesion was compared with published wetting, mostly read at second hand (Harding 1970, Ogino 1973, Li 1992, Gladkikh 2015, and others). Nearly all is of liquid drops, whose works were divided by 0.78, the median ratio of the liquids' measured tensions to the calculated surface energies. On 46 pairs, changes were 0.73 J/m² off, against 0.84 for predicting none, but changes of substrate alone were no better than predicting none, and Fe, Co and Ni on silica came out about 1 J/m² too low. So the least change is supported only for a change of metal. A single contact angle, fitted to all pairs, does better, at 0.60. Pairs that reacted in the laboratory were left out, though some are allowed here, such as Ti on MgO. The angle was not scored, and the height and the barrier are unchecked. Three pairs that were found later, on Y₂O₃ and BaTiO₃, were missed by 0.4 to 0.6 J/m², and leave those figures nearly as they are. Only 16 of the listed crystals were compared, so the rest are unchecked, as are films of Sb, Bi and compounds.", "properties": {"work of adhesion": {"bar": "missed, with an error in a change of 0.73 J/m² where at most 0.45 was allowed, and 73% of signs right where 80% were needed", "least_change_taken_as_resolved": "0.8 J/m²"}}, "failed": {"a work of adhesion's change between two substrates": "an error in a change of 0.68 J/m², against a bar of 0.45 and 0.60 for predicting no change"}}, "work_of_adhesion_J_per_m2": 0.44, "work_to_part_J_per_m2": 0.44, "work_to_part_before_sides_relax_J_per_m2": 0.46, "work_to_part_by_PET_MAD_J_per_m2": 0.3, "given_back_as_sides_relax_J_per_m2": {"film": 0.0, "ceramic": 0.01}, "contact_angle_degrees": 131, "metal_surface_energy_J_per_m2": 1.29, "ceramic_surface_energy_mean_of_both_faces_J_per_m2": 0.53, "first_layer_above_highest_ceramic_atom_angstrom": 2.33, "first_layer_to_nearest_ceramic_atom": {"Ag–O": {"least_angstrom": 2.74, "mean_angstrom": 2.94, "film_atoms": 6, "film_atoms_near_the_least": 4, "near_means_within_angstrom": 0.35}, "Ag–Ba": {"least_angstrom": 3.62, "mean_angstrom": 4.04, "film_atoms": 6, "film_atoms_near_the_least": 2, "near_means_within_angstrom": 0.35}, "Ag–S": {"least_angstrom": 3.81, "mean_angstrom": 3.97, "film_atoms": 6, "film_atoms_near_the_least": 4, "near_means_within_angstrom": 0.35}}, "in_the_top_angstrom_of_a_cell_of_the_bare_face": "3 O, 1 Ba and 1 S", "area_angstrom2": 47.8, "film_principal_strains": [0.0234, -0.0617], "angle_as_laid_between_film_shortest_in_plane_bond_and_face_shortest_repeat_degrees": 0.0, "k_mesh": [5, 3, 1], "electron_barrier_with_HSE06_edges_eV": 3.79, "ceramic_HSE06_gap_on_its_mesh_eV": 8.26, "barrier_range_over_the_middle_atoms_eV": 0.11, "barrier_definition": "The bulk's HSE06 conduction edge, lined up on the electrostatic potential at the slab's middle atoms, less the slab's r²SCAN+rVV10 Fermi level. The range is the span of those atoms' line-ups. That span is between single sites of a thin, relaxed slab, and isn't the mean's error. In 173 test designs the innermost atoms alone moved the mean by at most about 0.25 eV.", "bulk_HSE06_and_r2SCAN_edges_seconds_on_16_CPUs": 94, "crystals": ["BaSO₄ is indexed in Pnma, with a = 8.848 Å, b = 5.408 Å, c = 7.126 Å, as DFT relaxed it. It started from the Crystallography Open Database's entry 8107510, which PET-MAD relaxed first."], "structure_relaxed_by_PET_MAD": {"cell_angstrom": [[0.0, 5.408, 0.0], [-8.848, 0.0, 0.0], [0.0, 0.0, 33.037]], "elements": ["O", "O", "Ba", "O", "O", "S", "S", "O", "O", "Ba", "O", "O", "O", "O", "Ba", "O", "O", "S", "S", "O", "O", "Ba", "O", "O", "O", "O", "Ba", "O", "O", "S", "S", "O", "O", "Ba", "O", "O", "O", "O", "Ba", "O", "O", "S", "S", "O", "O", "Ba", "O", "O", "Ag", "Ag", "Ag", "Ag", "Ag", "Ag", "Ag", "Ag", "Ag", "Ag", "Ag", "Ag", "Ag", "Ag", "Ag", "Ag", "Ag", "Ag", "Ag", "Ag", "Ag", "Ag", "Ag", "Ag"], "positions_angstrom": [[-7.122, 1.111, 5.5], [-0.708, 0.878, 5.826], [-6.027, 3.875, 6.414], [-3.839, 0.068, 6.521], [-3.685, 2.506, 6.386], [-8.257, 1.113, 6.445], [-3.863, 1.338, 7.285], [-8.02, 0.027, 7.463], [-8.248, 2.423, 7.187], [-1.658, 4.076, 7.543], [-5.173, 1.474, 7.966], [-2.744, 1.321, 8.265], [-6.094, 4.061, 9.077], [-3.669, 4.02, 9.445], [-7.23, 1.331, 9.808], [-0.738, 5.271, 10.01], [-0.707, 2.868, 10.0], [-4.996, 4.044, 10.074], [-0.574, 4.069, 10.877], [-5.129, 5.255, 10.929], [-5.162, 2.846, 10.94], [-2.798, 1.37, 11.076], [-8.092, 4.083, 11.498], [-1.666, 4.056, 11.875], [-7.192, 1.378, 12.701], [-0.774, 1.348, 13.062], [-6.094, 4.067, 13.366], [-3.766, 0.172, 13.641], [-3.756, 2.588, 13.63], [-8.294, 1.365, 13.685], [-3.844, 1.384, 14.494], [-8.136, 0.162, 14.562], [-8.163, 2.568, 14.567], [-1.637, 4.093, 14.652], [-5.1, 1.394, 15.26], [-2.666, 1.384, 15.411], [-6.147, 4.086, 16.387], [-3.717, 4.047, 16.751], [-7.207, 1.365, 16.971], [-0.735, 5.314, 17.218], [-0.652, 2.902, 17.39], [-5.056, 4.084, 17.393], [-0.607, 4.172, 18.169], [-5.162, 5.321, 18.216], [-5.206, 2.876, 18.255], [-2.935, 1.421, 18.04], [-8.18, 4.282, 18.898], [-1.789, 4.202, 19.078], [-7.846, 2.833, 21.257], [-4.908, 2.833, 21.223], [-10.814, 2.831, 21.328], [-7.851, 5.547, 21.256], [-4.908, 5.539, 21.239], [-10.815, 5.551, 21.339], [-9.314, 4.193, 23.378], [-6.38, 4.19, 23.349], [-3.457, 4.19, 23.371], [-9.313, 1.491, 23.361], [-6.382, 1.487, 23.342], [-3.454, 1.489, 23.363], [-7.858, 2.841, 25.499], [-4.909, 2.841, 25.499], [-10.807, 2.841, 25.499], [-7.858, 5.545, 25.499], [-4.909, 5.545, 25.499], [-10.807, 5.545, 25.499], [-9.332, 4.193, 27.537], [-6.383, 4.193, 27.537], [-3.434, 4.193, 27.537], [-9.332, 1.489, 27.537], [-6.383, 1.489, 27.537], [-3.434, 1.489, 27.537]]}, "structure_relaxed_by_DFT": {"cell_angstrom": [[0.0, 5.408, 0.0], [-8.848, 0.0, 0.0], [0.0, 0.0, 33.037]], "elements": ["O", "O", "Ba", "O", "O", "S", "S", "O", "O", "Ba", "O", "O", "O", "O", "Ba", "O", "O", "S", "S", "O", "O", "Ba", "O", "O", "O", "O", "Ba", "O", "O", "S", "S", "O", "O", "Ba", "O", "O", "O", "O", "Ba", "O", "O", "S", "S", "O", "O", "Ba", "O", "O", "Ag", "Ag", "Ag", "Ag", "Ag", "Ag", "Ag", "Ag", "Ag", "Ag", "Ag", "Ag", "Ag", "Ag", "Ag", "Ag", "Ag", "Ag", "Ag", "Ag", "Ag", "Ag", "Ag", "Ag"], "positions_angstrom": [[-7.122, 1.111, 5.5], [-0.708, 0.878, 5.826], [-6.027, 3.875, 6.414], [-3.839, 0.068, 6.521], [-3.685, 2.506, 6.386], [-8.257, 1.113, 6.445], [-3.863, 1.338, 7.285], [-8.02, 0.027, 7.463], [-8.248, 2.423, 7.187], [-1.658, 4.076, 7.543], [-5.173, 1.474, 7.966], [-2.744, 1.321, 8.265], [-6.094, 4.061, 9.077], [-3.669, 4.02, 9.445], [-7.23, 1.331, 9.808], [-0.738, 5.271, 10.01], [-0.707, 2.868, 10.0], [-4.996, 4.044, 10.074], [-0.574, 4.069, 10.877], [-5.129, 5.255, 10.929], [-5.162, 2.846, 10.94], [-2.798, 1.37, 11.076], [-8.092, 4.083, 11.498], [-1.666, 4.056, 11.875], [-7.199, 1.37, 12.634], [-0.776, 1.341, 12.999], [-6.078, 4.055, 13.419], [-3.748, 0.165, 13.572], [-3.723, 2.574, 13.558], [-8.296, 1.357, 13.628], [-3.872, 1.376, 14.428], [-8.139, 0.156, 14.5], [-8.165, 2.56, 14.502], [-1.651, 4.086, 14.692], [-5.188, 1.397, 15.084], [-2.756, 1.366, 15.406], [-6.158, 4.095, 16.252], [-3.726, 4.014, 16.565], [-7.224, 1.366, 16.981], [-0.795, 5.358, 17.099], [-0.687, 2.944, 17.194], [-5.044, 4.088, 17.238], [-0.63, 4.19, 18.023], [-5.116, 5.336, 18.039], [-5.2, 2.898, 18.114], [-2.894, 1.477, 18.099], [-8.182, 4.291, 18.699], [-1.792, 4.174, 18.947], [-7.842, 2.831, 21.249], [-4.903, 2.833, 21.244], [-10.798, 2.829, 21.323], [-7.848, 5.546, 21.241], [-4.905, 5.541, 21.249], [-10.805, 5.549, 21.325], [-9.31, 4.189, 23.357], [-6.38, 4.187, 23.33], [-3.445, 4.187, 23.353], [-9.306, 1.484, 23.348], [-6.377, 1.483, 23.336], [-3.446, 1.485, 23.354], [-7.852, 2.836, 25.458], [-4.903, 2.836, 25.458], [-10.801, 2.836, 25.458], [-7.852, 5.54, 25.458], [-4.903, 5.54, 25.458], [-10.801, 5.54, 25.458], [-9.327, 4.188, 27.496], [-6.377, 4.188, 27.496], [-3.428, 4.188, 27.496], [-9.327, 1.485, 27.496], [-6.377, 1.485, 27.496], [-3.428, 1.485, 27.496]]}, "run_times": ["search of a film's placings with PET-MAD (72 atoms): 164 s on 16 vCPUs (AMD EPYC).", "r²SCAN+rVV10 relaxation of a slab, 5 runs (24 to 72 atoms): 55 to 246 s each on 16 vCPUs (AMD EPYC, Intel Xeon).", "r²SCAN+rVV10 levels of a slab (72 atoms): 44 s on 16 vCPUs (AMD EPYC)."]}